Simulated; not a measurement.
{"formula": "Bi2ZnFeO6", "space_group": "P4mm", "property": "relaxed structure and formation energy", "method": {"name": "r²SCAN+U (U = 2.5 eV on Fe)", "program": "dft", "known_error": "On oxides and halides with a U in our tests, it missed measured formation enthalpies by 0.03 eV per atom and volumes by 1% on average. Its competing phases and elements may have used any of our builds. Put on one zero, their energies agreed within 0.13 meV per atom in nine of ten, but about one magnetic run in fifty ended in another state."}, "notes": ["A learned potential took the relaxation's first steps, and DFT finished it. No distortion of lower symmetry was looked for, except any that an order of spins or orbitals brings, so the crystal may be unstable against one.", "The values with spin–orbit coupling rest on a further run, with no atom moved and the spins started along c. All the others leave it out. In our tests on four compounds of Pb, formation energies lay 0.12 eV per atom below measured enthalpies on average without the coupling, and 0.03 below with it.", "The hull is built from a list of measured and predicted phases of these elements, in the same method. Most of those were relaxed by a learned potential and then loosely by DFT, which in a few left the potential's cell as it was.", "The energies of the metals with a U, and of O₂, F₂ and Cl₂, each have a shift that is fitted to measured formation enthalpies.", "A label such as O1 counts that element's sites, in the structure's order.", "The formation energy is relative to rhombohedral Bi, hcp Zn, Fe's fitted energy and O₂'s fitted energy.", "Our list of phases has no other structure of this formula, so none was compared.", "r²SCAN+U can choose the wrong magnetic order, or give one to a crystal that really has none."], "caution": "Some of these results are doubtful; see the notes after them.", "values": {"formation_energy_eV_per_atom": -1.377, "energy_above_hull_meV_per_atom": 101, "band_gap_eV": 0.0, "states_at_fermi_level_per_eV_per_atom": 0.06, "unenhanced_sommerfeld_coefficient_mJ_per_K2_per_mol_of_atoms": 0.15, "density_g_per_cm3": 8.16, "volume_Å3_per_atom": 12.93, "magnetic_order": "antiferromagnetic", "kind_of_order_is_decided_in_this_method": true, "net_moment_μB_per_formula_unit": 0.0, "formation_energy_with_spin_orbit_eV_per_atom": -1.281, "band_gap_with_spin_orbit_eV": 0.0, "states_at_fermi_level_with_spin_orbit_per_eV_per_atom": 0.08, "dimensions_of_bonding": 3, "is_polar": true, "nearest_neighbours_Å": {"Fe–O": 1.86, "Zn–O": 1.89, "Bi–O": 2.31}, "neighbours": {"Bi": "8 O (4 at 2.31, 2 at 2.69 and 2 at 2.76 Å)", "Zn": "5 O (1 at 1.89 and 4 at 2.05 Å) [ZnO₅ square pyramid]", "Fe": "5 O (1 at 1.86 and 4 at 1.89 Å) [FeO₅ square pyramid]", "O1": "1 Zn at 1.89 Å and 4 Bi at 2.69 Å", "O2": "1 Fe at 1.86 Å and 4 Bi at 2.76 Å", "O3": "1 Fe at 1.89 Å, 1 Zn at 2.05 Å (Fe–O–Zn 139°) and 2 Bi at 2.31 Å"}, "shortest_distances_of_other_pairs_Å": {"Bi–Fe": 3.27, "Bi–Zn": 3.41, "Bi–Bi": 3.68, "Zn–Fe": 3.69}, "lowest_mixture_of_other_formulas": [{"formula": "Bi4O7", "space_group": "P-1", "share_of_atoms": 0.55, "formation_energy_eV_per_atom": -1.291, "structure_is_from": "the Materials Project"}, {"formula": "ZnFe2O4", "space_group": "Fd-3m", "share_of_atoms": 0.35, "formation_energy_eV_per_atom": -1.705, "structure_is_from": "the Materials Project"}, {"formula": "ZnO", "space_group": "P6_3mc", "share_of_atoms": 0.1, "formation_energy_eV_per_atom": -1.71, "structure_is_from": "the Materials Project"}], "energy_above_that_mixture_meV_per_atom": 101}, "structure": {"cell": {"a": 5.205, "c": 4.771}, "sites": [["Bi", "2c", 0.5, 0, 0], ["Zn", "1a", 0, 0, 0.4616], ["Fe", "1b", 0.5, 0.5, 0.4149], ["O", "1a", 0, 0, 0.858], ["O", "1b", 0.5, 0.5, 0.8047], ["O", "4d", 0.2561, 0.2561, 0.2935]], "relaxed_in": "r²SCAN+U (U = 2.5 eV on Fe)", "before_relaxation": {"source": "a calculated one from the Alexandria database", "space_group": "P4mm", "cell": {"a": 5.25, "c": 4.969}, "sites": [["Bi", "2c", 0.5, 0, 0], ["Zn", "1a", 0, 0, 0.451], ["Fe", "1b", 0.5, 0.5, 0.4178], ["O", "1a", 0, 0, 0.8372], ["O", "1b", 0.5, 0.5, 0.7946], ["O", "4d", 0.2538, 0.2538, 0.2785]]}}, "notes_on_the_results": {"notes": ["The states at the Fermi level are averaged over about 0.1 eV. Its bands overlap so little that this average may be what gives it most of them, so they and the Sommerfeld coefficient are only rough.", "Through its 8 O, Bi shares faces with 4 Bi, edges with 2 Zn and 2 Fe, and corners with 4 Bi, 2 Zn and 2 Fe. Through its 5 O, Zn shares edges with 4 Bi, and corners with 4 Bi and 4 Fe. Through its 5 O, Fe shares edges with 4 Bi, and corners with 4 Bi and 4 Zn.", "The Fe ions lie on a symmetry axis and, by a rough count from the net moment, may have their d level partly filled, and no run started from a Jahn–Teller distortion that alternates from ion to ion. So r²SCAN+U could have missed a gap that needs such a distortion, or an order of the orbitals or charges.", "Occupations of the d shells' natural orbitals, out of 1 for each spin, with U = 2.5 eV on Fe: Fe, majority 0.99 × 4, 0.77 and minority 0.33, 0.28, 0.20 × 2, 0.10.", "The electrons with a U may settle in several states, and this is the lowest that a search found in this cell.", "Any gap is under 0.05 eV, as the valence and conduction bands touch or nearly do.", "With spin–orbit coupling it has no gap, as the valence and conduction bands touch. Without it there is none, as they touch.", "The crystal comes out as a metal with its U, which suits insulators: a U favours moments, and an order of charges or orbitals that would open a gap can be missed."]}, "run_times": {"relaxation_and_ground_state": ["The learned potential PET-OMat, first guess at the structure, which DFT may not use (10 atoms): 9 s on 4 vCPUs (Intel Xeon).", "r²SCAN+U single point, 11 runs (spin-polarised): from 8 s (20 atoms, 18 k-points, light settings) to 37 s (10 atoms, 5×5×5 k-mesh) on 4 vCPUs, summing to 3.0 min.", "r²SCAN+U single point, 2 runs (20 atoms, 128 k-points, spin-polarised, light settings): 12 to 13 s each on 16 vCPUs (AMD EPYC).", "r²SCAN+U search for the lowest filling of the orbitals, 2 runs (spin-polarised, light settings): 8 s (10 atoms, 3×3×3 k-mesh) and 30 s (20 atoms, 8 k-points) on 4 vCPUs.", "r²SCAN+U relaxation, 4 runs (spin-polarised): from 17 s (10 atoms, 686 k-points, 2 steps) to 32 s (20 atoms, 384 k-points, 5 steps) on 16 vCPUs (AMD EPYC), summing to 91 s.", "r²SCAN+U single point (10 atoms, 200 k-points, light settings): 11 s on 4 vCPUs (AMD EPYC).", "r²SCAN+U single point with band energies, 3 runs (20 atoms, 384 k-points, spin-polarised): from 28 s (bands at 26 k-points) to 93 s (bands at 288 k-points) on 16 vCPUs (AMD EPYC), summing to 2.8 min.", "r²SCAN+U single point with density of states (20 atoms, 64 k-points, 512-point k-mesh for the density of states, spin-polarised): 23 s on 16 vCPUs (AMD EPYC).", "r²SCAN+U+SOC single point with density of states (20 atoms, 64 k-points, 512-point k-mesh for the density of states): 53 s on 16 vCPUs (AMD EPYC).", "r²SCAN+U+SOC single point with band energies (20 atoms, 64 k-points, bands at 13 k-points): 29 s on 16 vCPUs (AMD EPYC).", "Together these used 2.0 vCPU-hours."]}}